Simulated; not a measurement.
{"formula": "BaMgSi", "space_group": "P4/nmm", "property": "surface energy and work function", "of": {"face": "(0 0 1)", "termination": "Ba, with Si at 1.07 Å beneath it as cut"}, "method": {"name": "r²SCAN on a slab", "program": "dft", "known_error": "In our r²SCAN tests, work functions were 0.2 eV too low on average and up to 0.7 (37 faces of 16 crystals), and five elements' mean surface energies within 21% of measurement; compounds' are untested."}, "notes": ["The surface stress is rough: in our test on one face of a metal, it went from 0.8 to 1.9 N/m with the mesh and the thickness.", "The cut breaks 18.5 Ba–Ba (4.16 Å) and 9.2 Ba–Si (3.62 Å) bonds per nm², for the two new faces together.", "The slab is bare and stoichiometric. A learned potential (PET-OMat) chose its cut and starting positions, from which r²SCAN relaxed it. A reconstruction may have been missed, and no other thickness was tried."], "caution": "Some of these results are doubtful; see the notes after them.", "values": {"surface_energy_J_per_m2": 0.29, "work_function_eV": 1.58, "tensile_surface_stress_averaged_over_directions_N_per_m": 0.8, "outer_atoms_move_out_from_slab_middle_A": {"Ba": -0.01}}, "structure": {"origin_choice": 2, "cell": {"a": 4.651, "c": 7.87}, "sites": [["Ba", "2c", 0.25, 0.25, 0.3381], ["Mg", "2a", 0.75, 0.25, 0], ["Si", "2c", 0.25, 0.25, 0.7976]], "relaxed_in": "r²SCAN", "starting_structure": "a measured one from the Crystallography Open Database", "slab": {"atoms": 12, "thickness_A": 15.7, "surface_cell": {"a": 4.65, "b": 4.65, "gamma": 90.0}}}, "ground_state": {"method": "r²SCAN", "program": "dft", "energy_above_hull_meV_per_atom": 0, "magnetic_order": "none"}, "notes_on_the_results": {"notes": ["The atoms of so soft a crystal can stay where the learned potential left them, with forces under the limit, so the outer atoms' moves are unsure.", "The remaining notes are on the crystal's structure and ground state.", "Learned potentials relaxed some other structures of this formula and put them higher, and DFT didn't calculate them, so one may still be lower."]}, "run_times": {"this_property": ["The learned potential PET-OMat, first guess at the structure, which DFT may not use (6 atoms): 8 s on 4 vCPUs (Intel Xeon).", "The learned potential PET-OMat, screening and relaxations of candidate slabs, 3 runs (at most 112 atoms): from 28 s (1 face) to 1.8 min (12 faces) on 16 vCPUs (Intel Xeon), summing to 2.9 min.", "r²SCAN relaxation in a fixed cell, 4 runs (cell with vacuum): from 11 s (12 atoms, 64 k-points, 4 steps) to 80 s (36 atoms, 24 k-points, 5 steps) on 16 vCPUs (AMD EPYC), summing to 2.4 min.", "r²SCAN single point, 4 runs: from 18 s (6 atoms, 1,296 k-points) to 38 s (6 atoms, 1,224 k-points) on 4 vCPUs (AMD EPYC), summing to 1.8 min.", "r²SCAN single point, 4 runs: from 17 s (12 atoms, 672 k-points) to 2.0 min (36 atoms, 48 k-points, cell with vacuum) on 16 vCPUs (AMD EPYC), summing to 3.0 min.", "Together these used 2.3 vCPU-hours.", "These runs were for 4 cuts of its faces together."]}}